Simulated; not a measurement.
{"formula": "Li2GdYF8", "space_group": "I-4", "property": "magnetocrystalline anisotropy and orbital moments", "method": {"name": "r²SCAN with spin–orbit coupling, in the projected form, by second variation, and then self-consistently", "program": "dft", "known_error": "On insulators of Gd and Eu in our tests, the results that passed our checks missed the measured anisotropy by up to 0.4 meV for each such atom. r²SCAN has no unique form for spins that can tilt. On 60 random magnets with small cells, in the DFT code but with older PAW data and coarser k-meshes, the spin–orbit part in its multicollinear form, which we trust less, differed from the projected form's by a median of 21%, and had the other sign for 6."}, "notes": ["These values belong to the calculated collinear order, which may well not be the real one, and another order would have others.", "A half-filled f shell has next to no orbital moment, so its own anisotropy is small. In our tests on gadolinium and on compounds of it and of europium, the results that passed our checks missed the measured anisotropy by up to 0.4 meV for each such atom in insulators, in r²SCAN, and by up to 1.8 in metals, in PBEsol.", "The anisotropy is for 0 K, and includes the dipolar energy. We haven't tested the orbital moments against measurements.", "The remaining notes are on the crystal's structure and ground state.", "The gap of a halide in r²SCAN is typically 25 to 35% too narrow, by our tests.", "r²SCAN can choose the wrong magnetic order, or give one to a crystal that really has none."], "caution": "Some of these results are doubtful; see the notes after them.", "structure": {"cell": {"a": 5.183, "c": 10.843}, "sites": [["Li", "2a", 0, 0, 0], ["Li", "2c", 0, 0.5, 0.25], ["Gd", "2b", 0, 0, 0.5], ["Y", "2d", 0, 0.5, 0.75], ["F", "8g", 0.1587, 0.2795, 0.9179], ["F", "8g", 0.1653, 0.7795, 0.3292]], "relaxed_in": "r²SCAN", "starting_structure": "a calculated one from the Alexandria database"}, "values": {"anisotropy_constant_MJ_per_m3": 0.09, "anisotropy_energy_meV_per_magnetic_atom": 0.081, "easy_axis": "c", "direction_is_clear_of_the_known_error": false, "spin_magnetisation_T": 0.56, "orbital_moments_μB": {"spins along c": {"Gd": 0.014}, "spins along a": {"Gd": 0.014}}}, "ground_state": {"method": "r²SCAN", "program": "dft", "energy_above_hull_meV_per_atom": 2, "magnetic_order": "ferromagnetic", "kind_of_order_is_decided_in_this_method": false}, "notes_on_the_results": {"notes": ["Spin–orbit coupling is added to the collinear state by second variation, and then self-consistently. In r²SCAN the spin moments within atomic spheres are Gd 6.87 μB. Without spin–orbit coupling, and on a rough k-mesh, the gap is about 6.6 eV. With the coupling, the narrowest in the self-consistent runs is 6.21 eV.", "The easy axis comes out as c. Spins at right angles to it, along a, cost 0.081 meV per magnetic atom more, so K = 0.090 MJ/m³. K is less than semilocal functionals can miss by for half-filled f shells, so which direction is easier isn't settled.", "In meV per magnetic atom, the energy along a less that along c is made of +0.101 from spin–orbit coupling in second variation, +0.000 from making it self-consistent and −0.020 from the dipolar fields between the atoms (without a sample's shape). Half the change in each element's spin–orbit energy is Li +0.000, Gd +0.108, Y +0.000, F −0.002. That splits what two elements cause together equally between them, and would add up to the first part if second order were exact.", "Orbital moments are means over a site's atoms, projected on orthogonalised (Löwdin) atomic orbitals, in second variation, and positive where parallel to the atom's spin.", "The anisotropy field 2|K|/M would be 0.40 T and the hardness 0.60, but no field, magnetic hardness or energy product is given as a value, since K's sign isn't settled.", "The dipolar part is summed over the spin density of the run without spin–orbit coupling. It leaves out each atom's field on itself, taking an atom to be all the points that lie nearest to it.", "In its projected form, r²SCAN sees the spin density only along the direction that is being tested, so a tilt of the spins away from that direction has no exchange field.", "The finest k-mesh has 600 points, with a smearing of 0.05 eV. The directions are compared by their free energies at that smearing. The PAW data and the cutoff, of 627 eV, are the defaults of the DFT code.", "The remaining notes are on the crystal's structure and ground state.", "The magnetic order is undecided, since the lowest states are too close to rank with confidence."]}, "run_times": {"this_property": ["r²SCAN single point (12 atoms, 75 k-points, spin-polarised): 9 s on 8 vCPUs (Intel Xeon).", "NumPy and SciPy, dipolar sum over the spin density: 5 s on 8 vCPUs (Intel Xeon).", "r²SCAN single point with force-theorem magnetic anisotropy, continued from the converged state (12 atoms, 75 k-points, 600-point k-mesh for the non-self-consistent bands, spin-polarised): 55 s on 8 vCPUs (Intel Xeon).", "r²SCAN+SOC single point, 2 runs (12 atoms, 600 k-points, non-collinear): 1.9 to 3.8 min each on 8 vCPUs (Intel Xeon).", "Together these used 54 vCPU-minutes."]}}